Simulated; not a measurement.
{"formula": "C16H14N4O6", "space_group": "P2_1/c", "property": "point defect", "of": {"defect": "C vacancy", "site": ["C", "4e", 0.3065, 0.6453, 0.1997]}, "method": {"name": "DD-RSH-CAM supercell at one k-point, with the atoms held where r²SCAN+rVV10 left them after a search in PBEsol, and corrected for its size", "program": "VASP 6.6.1, with our DFT code for the band gap and the permittivities, and pydefect 0.10.1 for the correction"}, "notes": ["Charges from +2 to −2 were calculated, in a supercell of 160 atoms whose images lie 10.7 Å apart. There, at one mean-value k-point, away from Γ, VASP relaxed ten defect structures with PBEsol, and then, with r²SCAN+rVV10, the best at each charge that the defect held. A relaxation stops, often at its first step in the second functional, once it is predicted to gain under 4 meV more in the first or 8 meV in the second, and that gain is counted. One that runs out of steps may have up to 50 meV left. The size correction (after Kumagai and Oba) uses a static permittivity of 4.0 to 6.3 by axis. Of three sites it is on the one that is lowest at a charge of 0, by 0.38 and 0.60 eV in PBEsol. Its other charges were started only there, and on another site its levels may differ. Of the eight sites that C has, only three were calculated.", "Only the nearest neighbours are listed, so longer bonds may be left out.", "In our tests on nine oxides of Zn, Cd or main-group metals, DD-RSH-CAM's gap was always wider than the measured one, by 0.7 eV on average. So this gap may be too wide, and levels may lie nearer one edge or both than is given."], "caution": "Some of these results are doubtful; see the notes after them.", "values": {"host_band_gap_eV": 4.34, "stable_charges": null, "transition_levels": [{"charges": "0/-2", "above_valence_band_eV": null, "below_conduction_band_eV": null}]}, "structure": {"cell": {"a": 13.279, "b": 5.354, "c": 10.895, "beta": 110.24}, "sites": [["C", "4e", 0.0016, 0.114, 0.0776], ["C", "4e", 0.0761, 0.064, 0.0072], ["C", "4e", 0.2057, 0.6133, 0.2076], ["C", "4e", 0.2301, 0.5391, 0.8464], ["C", "4e", 0.3065, 0.6453, 0.1997], ["C", "4e", 0.3325, -0.0003, 0.3435], ["C", "4e", 0.3706, 0.6615, 0.7691], ["C", "4e", 0.4042, 0.2065, 0.4159], ["H", "4e", 0.0932, 0.7458, 0.291], ["H", "4e", 0.1516, 0.0361, 0.6594], ["H", "4e", 0.192, 0.0773, 0.3993], ["H", "4e", 0.2936, 0.1447, 0.9926], ["H", "4e", 0.3353, 0.5176, 0.1422], ["H", "4e", 0.4184, -0.0058, 0.0321], ["H", "4e", 0.4506, 0.634, 0.7665], ["O", "4e", 0.0064, 0.2535, 0.172], ["O", "4e", 0.1674, 0.1425, 0.0192], ["O", "4e", 0.4932, 0.2303, 0.4037], ["N", "4e", 0.171, 0.7299, 0.7801], ["N", "4e", 0.3699, 0.1432, 0.9908]], "relaxed_in": "r²SCAN+rVV10", "starting_structure": "a measured one from the Crystallography Open Database"}, "ground_state": {"method": "r²SCAN+rVV10", "program": "our DFT code", "energy_above_hull_meV_per_atom": 229, "magnetic_order": "none"}, "notes_on_the_results": {"notes": ["VASP then ran DD-RSH-CAM on three of the defect's structures and on the perfect cell, with the atoms held. Those are the states that were stable in r²SCAN or might become so, and the hybrid hasn't tested any other charge. The valence-band top is the perfect cell's highest level, moved by r²SCAN's step from its k-point to the true top, and the gap of 4.3 eV is DD-RSH-CAM's by our DFT code. DD-RSH-CAM's share of exact exchange falls from 100% at short range to 33% at long range, which is the inverse of the crystal's electronic permittivity, and is half way between at 0.4 Å.", "The study in r²SCAN has these doubts. At a charge of −2, but for the move of the conduction-band bottom to HSE06's, electrons are bound hardly more deeply than in the perfect crystal, if at all, and may lie on the host. So that charge isn't counted. A separate search, for the crystal's doping limits, found this defect lower, with a formation energy at the valence-band top of 0.10 eV at a charge of +2 and −0.38 eV at +1, though perhaps on another site. So a stable charge or a level may be missing or wrong here. Whether a charge more negative than 0 is stable isn't known, since that turns on an energy that this method can't give. The hybrid ran only on its structures, so a level beside a charge of −2 isn't settled here either.", "As the Fermi level rises through the gap, the defect's charge seems to go from 0 to −2. (0/−2) isn't settled, and came out 3.14 eV above the valence-band top and 1.20 eV below the conduction-band bottom. It takes more than one electron at once (negative U), and there the charge −1 lies 0.51 eV higher. No positive state was found to be stable in the gap.", "Counting from the valence-band top, the study from r²SCAN+rVV10's energies, in HSE06's gap of 2.6 eV, has (0/−2) at 2.09 eV. That puts (0/−2) 0.54 eV below HSE06's conduction-band bottom. Not all of that study's levels are settled.", "At a charge of 0, one H atom nearby moves 2.0 Å, into the empty site, and then has 1 C at 1.10 Å, while one other H atom moves 1.2 Å towards the site, and 3 atoms have between them formed 1 C–H bond of 1.10 Å and 1 C–C bond of 1.48 Å. At a charge of −2, one H atom nearby moves 1.9 Å away from the site, and then has 1 C at 1.11 Å, while one other H atom moves 1.1 Å towards the site, and 4 atoms have between them formed 1 C–H bond of 1.11 Å and 1 C–C bond of 1.38 Å.", "At a charge of −2, DD-RSH-CAM leaves a force of 0.9 eV/Å, net of any in the perfect cell, on an atom, so that state might gain up to some tenths of an eV by relaxing.", "The remaining notes are on the crystal's structure and ground state.", "Its volume ends 5% smaller than in the measured structure from which it began. The calculation leaves out thermal and zero-point expansion.", "In our tests on crystals of molecules, so narrow a gap in r²SCAN+rVV10 was typically 25 to 40% narrower than HSE06's, which may itself be too narrow."], "on_the_method": {"known_error": "This sort of defect wasn't checked systematically, but donors' levels deeper than 0.1 eV were 0.4 eV from measured ones on average, and anion vacancies' 0.2 eV."}}, "run_times": {"this_property": ["Our DFT code, r²SCAN DFPT permittivity and Born charges with their ground state (80 atoms, 30 k-points, further k-points of its own for the field's response): 2.1 min on 16 vCPUs (Intel Xeon).", "Our DFT code, RPA@r²SCAN dielectric matrix at one q-point with its ground state (80 atoms, 2 k-points, 3,032 empty bands, 100 eV screening cutoff): 3.7 min on 16 vCPUs (AMD EPYC).", "Our DFT code, DD-RSH-CAM single point (80 atoms, 18 k-points): 4.8 min on 32 vCPUs (Intel Xeon).", "Our DFT code, DD-RSH-CAM's screened stand-in single point with band energies (80 atoms, 18 k-points, bands at 3 k-points): 4.5 min on 32 vCPUs (AMD EPYC).", "Our DFT code, r²SCAN single point, 2 runs (80 atoms): 7 s (18 k-points) and 14 s (60 k-points) on 16 vCPUs (AMD EPYC).", "Our DFT code, r²SCAN single point with band energies, 4 runs (80 atoms): from 8 s (18 k-points, bands at 8 k-points) to 24 s (18 k-points, bands at 46 k-points) on 16 vCPUs (AMD EPYC), summing to 59 s.", "Our DFT code, HSE06 single point with band energies (80 atoms, 18 k-points, bands at 3 k-points): 4.7 min on 32 vCPUs (Intel Xeon).", "Our DFT code, r²SCAN DFPT Γ-point phonons, permittivity and Born charges with their ground state (80 atoms, 30 k-points, further k-points of its own for the field's response): 3.8 min on 16 vCPUs (AMD EPYC).", "pydefect, finite-size charge corrections, 11 runs: 2 to 4 s each on 4 vCPUs (AMD EPYC), summing to 33 s.", "Its runs, timed or not, include those on the perfect crystal, and the semilocal search for the defect's structures."]}}